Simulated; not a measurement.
{"formula": "AgNi2F6", "space_group": "P4_2/mnm", "property": "relaxed structure and formation energy", "method": {"name": "r²SCAN+U (U = 2.4 eV on Ni)", "program": "dft", "known_error": "On oxides and halides with a U in our tests, it missed measured formation enthalpies by 0.03 eV per atom and volumes by 1% on average. Its competing phases and elements may have used any of our builds. Put on one zero, their energies agreed within 0.13 meV per atom in nine of ten, but about one magnetic run in fifty ended in another state."}, "notes": ["A learned potential took the relaxation's first steps, and DFT finished it. No distortion of lower symmetry was looked for, except any that an order of spins or orbitals brings, so the crystal may be unstable against one.", "The hull is built from a list of measured and predicted phases of these elements, in the same method. Most of those were relaxed by a learned potential and then loosely by DFT, which in a few left the potential's cell as it was.", "The energies of the metals with a U, and of O₂, F₂ and Cl₂, each have a shift that is fitted to measured formation enthalpies.", "In our tests on fluorides of Cr and Co, the method favoured the metal's higher valence by about 0.2 eV per metal atom, which bears on the energy above the hull.", "A label such as F1 counts that element's sites, in the structure's order.", "The formation energy is relative to fcc Ag, Ni's fitted energy and F₂'s fitted energy.", "Our list of phases has no other structure of this formula, so none was compared.", "r²SCAN+U can choose the wrong magnetic order, or give one to a crystal that really has none."], "caution": "Some of these results are doubtful; see the notes after them.", "values": {"formation_energy_eV_per_atom": -1.944, "energy_above_hull_meV_per_atom": 43, "band_gap_eV": 0.44, "gap_is_direct": false, "least_direct_gap_eV": 0.48, "density_g_per_cm3": 5.14, "volume_Å3_per_atom": 12.17, "magnetic_order": "antiferromagnetic", "kind_of_order_is_decided_in_this_method": true, "net_moment_μB_per_formula_unit": 0.0, "dimensions_of_bonding": 3, "is_polar": false, "nearest_neighbours_Å": {"Ni–F": 1.97, "Ag–F": 2.1}, "neighbours": {"Ag": "6 F (2 at 2.10 and 4 at 2.26 Å) [AgF₆ octahedron, angles 75 to 105°]", "Ni": "6 F (2 at 1.97, 2 at 2.00 and 2 at 2.07 Å) [NiF₆ octahedron, angles 74 to 100°]", "F1": "2 Ni at 2.07 Å and 1 Ag at 2.10 Å", "F2": "2 Ni at 1.97 and 2.00 Å (138° apart) and 1 Ag at 2.26 Å"}, "shortest_distances_of_other_pairs_Å": {"Ag–Ni": 3.25, "Ni–Ni": 3.31}, "lowest_mixture_of_other_formulas": [{"formula": "NiF2", "space_group": "P4_2/mnm", "share_of_atoms": 0.667, "formation_energy_eV_per_atom": -2.309, "structure_is_from": "the Materials Project"}, {"formula": "AgF2", "space_group": "Pbca", "share_of_atoms": 0.333, "formation_energy_eV_per_atom": -1.342, "structure_is_from": "the Materials Project"}], "energy_above_that_mixture_meV_per_atom": 43}, "structure": {"cell": {"a": 4.727, "c": 9.803}, "sites": [["Ag", "2a", 0, 0, 0], ["Ni", "4e", 0, 0, 0.3311], ["F", "4f", 0.3137, 0.3137, 0], ["F", "8j", 0.2942, 0.2942, 0.3168]], "relaxed_in": "r²SCAN+U (U = 2.4 eV on Ni)", "before_relaxation": {"source": "a calculated one from the Alexandria database", "space_group": "P4_2/mnm", "cell": {"a": 4.803, "c": 9.917}, "sites": [["Ag", "2a", 0, 0, 0], ["Ni", "4e", 0, 0, 0.331], ["F", "4f", 0.3181, 0.3181, 0], ["F", "8j", 0.2948, 0.2948, 0.3178]]}}, "notes_on_the_results": {"notes": ["Through its 6 F, Ag shares edges with 2 Ni, and corners with 8 Ni. Through its 6 F, Ni shares edges with 1 Ag and 1 Ni, and corners with 4 Ag and 4 Ni (Ni–F–Ni 138°).", "The relaxed crystal is itself among the listed phases, one from Alexandria.", "Occupations of the d shells' natural orbitals, out of 1 for each spin, with U = 2.4 eV on Ni: Ni, majority 1.00 × 3, 0.99 × 2 and minority 1.00 × 2, 0.99, 0.11, 0.09.", "The electrons with a U may settle in several states, and this is the lowest that a search found in this cell.", "The band gap is indirect, from X to M. The least direct gap lies at M.", "The crystal has moments on Ag, which has no U, and in our tests on such compounds the gap in r²SCAN+U was typically a third of HSE06's."]}, "run_times": {"relaxation_and_ground_state": ["The learned potential PET-OMat, first guess at the structure, which DFT may not use (18 atoms): 8 s on 4 vCPUs (Intel Xeon).", "r²SCAN+U single point, 16 runs (18 atoms): from 13 s (32 k-points, spin-polarised, light settings) to 35 s (192 k-points, spin-polarised) on 4 vCPUs (AMD EPYC), summing to 6.2 min.", "r²SCAN+U single point, 11 runs (spin-polarised): from 10 s (18 atoms, 256 k-points) to 34 s (36 atoms, 54 k-points, light settings) on 16 vCPUs (AMD EPYC), summing to 3.6 min.", "r²SCAN+U search for the lowest filling of the orbitals, 2 runs (18 atoms, 18 k-points, spin-polarised, light settings): 14 to 73 s each on 4 vCPUs (AMD EPYC).", "r²SCAN+U relaxation, 2 runs (18 atoms, 72 k-points, spin-polarised): 17 s (6 steps) and 18 s (5 steps) on 16 vCPUs (AMD EPYC).", "r²SCAN+U single point with band energies, 2 runs (18 atoms, 192 k-points, spin-polarised): 15 s (bands at 10 k-points) and 28 s (bands at 103 k-points) on 16 vCPUs (AMD EPYC).", "Together these used 1.8 vCPU-hours."]}}